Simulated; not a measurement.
{"formula": "La4PS3", "space_group": "I4/mmm", "property": "Bader charges", "method": {"name": "r²SCAN+rVV10, with Bader's analysis of the density", "program": "our DFT code", "known_error": "In our tests on over 100 crystals, our DFT code's and VASP's mean charges of an element differed by 0.01 e in the median, and by about 0.3 e at most, in perchlorates, where our DFT code's match a calculation with all the electrons."}, "notes": ["A Bader charge is not an oxidation state: in a salt it's usually smaller, and in an alloy it also counts how the atoms share the space.", "Our own script averages the atoms' charges, and gives any maximum of the density on a bond between two like atoms of a non-metal or metalloid to those atoms.", "Electrons between the atoms, as in an electride, count as an atom's unless the density has a maximum there."], "structure": {"cell": {"a": 5.912, "c": 11.817}, "sites": [["La", "4c", 0, 0.5, 0], ["La", "4e", 0, 0, 0.2474], ["P", "2a", 0, 0, 0], ["S", "2b", 0, 0, 0.5], ["S", "4d", 0, 0.5, 0.25]], "relaxed_in": "r²SCAN+rVV10", "starting_structure": "a calculated one from the Alexandria database"}, "values": {"mean_charges_e": {"La": 1.62, "P": -1.88, "S": -1.53}, "mean_basin_volumes_Å3": {"La": 22.5, "P": 31.4, "S": 28.4}}, "ground_state": {"method": "r²SCAN+rVV10", "program": "our DFT code", "energy_above_hull_meV_per_atom": 1, "magnetic_order": "none"}, "run_times": {"this_property": ["Our DFT code, r²SCAN+rVV10 single point with Bader charges (8 atoms, 432 k-points): 21 s on 4 vCPUs (AMD EPYC)."]}}